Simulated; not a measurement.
{"formula": "Pb2TeO5", "space_group": "C2/c", "property": "orbital make-up of the electronic states", "method": {"name": "r²SCAN, with Löwdin's projections of the states", "program": "our DFT code", "known_error": "In our tests on 61 crystals, our DFT code and VASP agreed within 0.05 eV on a centre and 1 point on a share nine times in ten, but another choice of orbitals often changes a share by 10 to 60% of itself, and typically moves a centre by 0.1 eV, or by 0.3 for an early metal's d and 0.7 for a metal's p."}, "notes": ["Our DFT code projects the states on free atoms' orbitals, made orthogonal by Löwdin's method, and our own script averages over energy, so counts and shares are approximate.", "A shell's centre is the mean energy of the middle 80% of its filled states, over all its element's atoms, and its marks are the means around their 10% and 90% points. Its count includes its share of the bonds, so a formally empty shell has one too.", "What a shell has below the lowest energy that is counted, as in the 2s bands of N, O and F, is left out, so its count can be short.", "Energies are from the valence-band top, and states are counted down to −12 eV, or −17 for Pb 6s and Te 5s. A shell may have gaps between its marks, so its centre is a mean and needn't be a level. Weight in a distant band can pull a mark far out, and the centre too.", "The shares of the highest filled and the lowest empty state are means over any states that are degenerate with them. Those within 0.3 eV can differ, since a flatter band nearby can outweigh that state.", "The rest of the states lies in shells that aren't named, such as most elements' outer s, or in no orbital, as between the atoms.", "These states are calculated without spin–orbit coupling, which would split Pb 6p and Te 5p.", "The remaining notes are on the crystal's structure and ground state.", "The gap in r²SCAN is typically 20 to 30% too narrow, by our tests.", "With spin–orbit coupling a gap in r²SCAN is usually too narrow, so it needn't be nearer the real one than the gap without."], "structure": {"cell": {"a": 13.126, "b": 5.762, "c": 7.564, "beta": 123.87}, "sites": [["Pb", "8f", 0.1587, 0.4906, 0.0026], ["Te", "4a", 0, 0, 0], ["O", "4e", 0, 0.1247, 0.25], ["O", "8f", 0.0553, 0.2978, 0.6282], ["O", "8f", 0.165, 0.1102, 0.1303]], "relaxed_in": "r²SCAN", "starting_structure": "a measured one from the Crystallography Open Database"}, "values": {"filled_shells": {"Pb 6s": {"electrons_per_atom": 1.8, "centre_eV": -5.38, "lower_mark_eV": -7.6, "upper_mark_eV": -0.5}, "Pb 6p": {"electrons_per_atom": 0.9, "centre_eV": -3.21, "lower_mark_eV": -6.2, "upper_mark_eV": -1.1}, "Te 5s": {"electrons_per_atom": 0.7, "centre_eV": -9.87, "lower_mark_eV": -10.6, "upper_mark_eV": -7.0}, "Te 5p": {"electrons_per_atom": 1.3, "centre_eV": -5.58, "lower_mark_eV": -7.5, "upper_mark_eV": -3.7}, "O 2p": {"electrons_per_atom": 5.0, "centre_eV": -2.68, "lower_mark_eV": -6.3, "upper_mark_eV": -0.8}}, "shares_within_0.3_eV_of_the_valence_band_top_percent": {"O 2p": 72, "Pb 6s": 20, "Pb 6p": 5, "the rest": 2}, "shares_within_0.3_eV_of_the_conduction_band_bottom_percent": {"Pb 6p": 33, "O 2p": 32, "Te 5s": 17, "Pb 6s": 1, "Te 5p": 1, "the rest": 16}, "shares_of_the_highest_filled_state_percent": {"O 2p": 68, "Pb 6s": 24, "Pb 6p": 5, "the rest": 2}, "shares_of_the_lowest_empty_state_percent": {"Pb 6p": 39, "O 2p": 27, "Te 5s": 14, "Te 5p": 1, "the rest": 18}}, "ground_state": {"method": "r²SCAN", "program": "our DFT code", "energy_above_hull_meV_per_atom": 0, "magnetic_order": "none"}, "notes_on_the_results": {"notes": ["The remaining notes are on the crystal's structure and ground state.", "The crystal's relaxation began in space group Cc with 16 atoms in the primitive cell, and ended within 0.03 Å of the higher symmetry of space group C2/c."]}, "run_times": {"this_property": ["Our DFT code, r²SCAN single point with density of states (16 atoms, 6×6×6 k-mesh, 12×12×12 k-mesh for the density of states): 56 s on 16 vCPUs (AMD EPYC)."]}}